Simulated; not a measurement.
{"formula": "CaLaCuSn", "space_group": "F-43m", "property": "Mössbauer parameters", "of": {"nucleus": "119Sn"}, "method": {"name": "r²SCAN", "program": "dft", "known_error": "In our tests its isomer shifts missed 27 measured ones by 0.12 mm/s on average, and its splittings were typically a quarter off, and too large for tin(II)."}, "notes": ["The parameters are for atoms at rest. Velocities are for the γ ray of 23.87 keV.", "The isomer shift is against CaSnO₃ or SnO₂, from the density at the nucleus by a straight line that is fitted to the measured shifts of 27 sites. How well it ranks similar crystals hasn't been tested.", "The values leave out spin–orbit coupling."], "values": {"sites": {"Sn": {"isomer_shift_mm_per_s": 1.98, "quadrupole_splitting_mm_per_s": 0}}}, "structure": {"cell": {"a": 7.556}, "sites": [["Ca", "4a", 0, 0, 0], ["La", "4b", 0.5, 0.5, 0.5], ["Cu", "4c", 0.25, 0.25, 0.25], ["Sn", "4d", 0.75, 0.75, 0.75]], "relaxed_in": "r²SCAN", "starting_structure": "a calculated one from the Alexandria database"}, "ground_state": {"method": "r²SCAN", "program": "dft", "energy_above_hull_meV_per_atom": 132, "magnetic_order": "none"}, "notes_on_the_results": {"notes": ["By Löwdin's projections, Sn's valence shell holds 1.41 s and 3.31 p electrons. These counts move charge from anions to cations, so they compare only between sites with like neighbours, and to about 0.03 electron. In a few test crystals an s electron was worth about +3.6 mm/s of shift, and a p electron −0.4."]}, "run_times": {"this_property": ["r²SCAN single point with electric field gradients, 2 runs (4 atoms): 35 s (15×15×15 k-mesh) and 63 s (21×21×21 k-mesh) on 4 vCPUs (Intel Xeon).", "r²SCAN single point (4 atoms, 2,000 k-points): 24 s on 4 vCPUs (Intel Xeon).", "Together these used 8.1 vCPU-minutes."]}}